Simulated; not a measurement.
{"formula": "BaScMgSn2", "space_group": "I-4m2", "property": "magnetic moments under pressure", "method": {"name": "r²SCAN, from cells of slightly less and more volume with the shape and atoms relaxed, at 0 K", "program": "dft", "known_error": "In our tests of r²SCAN on three strongly magnetic metals, the net moment's fall with pressure was within 12% of the measured one in two of them, but three times too small in YFe₂, and in 29 crystals whose d ln m/d ln V was 1 or more, another meta-GGA found no magnetic order in half, and typically differed by a factor of two in the rest."}, "notes": ["The values leave out spin–orbit coupling."], "caution": "Some of these results are doubtful; see the notes after them.", "values": {"log_moment_slope_with_log_volume": null, "hydrostatic_bulk_modulus_GPa": 43.6}, "structure": {"cell": {"a": 4.861, "c": 12.755}, "sites": [["Ba", "2a", 0, 0, 0], ["Sc", "2c", 0, 0.5, 0.25], ["Mg", "2d", 0, 0.5, 0.75], ["Sn", "4e", 0, 0, 0.3797]], "relaxed_in": "r²SCAN", "starting_structure": "a calculated one from the Alexandria database"}, "ground_state": {"method": "r²SCAN", "program": "dft", "energy_above_hull_meV_per_atom": 49, "magnetic_order": "ferromagnetic", "kind_of_order_is_decided_in_this_method": false}, "notes_on_the_results": {"notes": ["With 2% less and more volume (steps of 0.02 in ln V), and the shape and atoms relaxed, in the same magnetic order, the pressure changes by +0.91 and −0.83 GPa, which is a bulk modulus of 43.6 GPa. Each 1% of volume changes a by 0.31% and c by 0.38%.", "The integral of the spin density's size, which is 0.05 μB per atom, changes by −2.75% when squeezed and by +0.57% when stretched. Those make no single slope, as where the spin state changes. The squeezed side alone gives a d ln m/d ln V of 1.37 and the stretched side 0.28, and neither counts as a result.", "The remaining notes are on the crystal's structure and ground state.", "The magnetic order is undecided, since the lowest states are too close to rank with confidence. DFT often gives a metal weak moments that the real one lacks, so this one's may not be real."]}, "run_times": {"this_property": ["r²SCAN relaxation in a fixed cell, 5 runs (5 atoms, 576 k-points, spin-polarised): from 13 s (1 step) to 23 s (2 steps) on 16 vCPUs (Intel Xeon), summing to 92 s."]}}